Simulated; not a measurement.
{"formula": "Ag6Zn6Sn", "space_group": "Immm", "property": "electric field gradients and quadrupole couplings", "method": {"name": "r²SCAN", "program": "dft", "known_error": "In our tests on 74 crystals, 83 quadrupole couplings of various elements lay typically 10% from the measured ones, and within 25% four times in five, though small ones can be far off."}, "notes": ["The gradients are for atoms at rest. Vzz is the tensor's principal value of largest size. A coupling is the size of eQVzz/h, for the isotope's tabulated quadrupole moment Q (Stone, IAEA, INDC(NDS)-0833, 2021). A site's number counts its element's sites in the structure's order.", "Spin–orbit coupling is left out, which can move the gradients at and beside Sn. In our tests it moved some heavy elements' by next to nothing, and Bi's in Bi₂Se₃ by over half.", "The remaining notes are on the crystal's structure and ground state.", "r²SCAN puts grey tin, the reference for Sn, about 0.1 eV per atom too far below white tin, the metal (against the real difference in Mehl et al., arXiv:2010.07168). So a metal's formation energy can be about 0.1 eV too high for each Sn atom, as our fit to measured intermetallics also finds, with a wide scatter. That changes its energy above the hull only where elemental Sn is a competing phase."], "caution": "Some of these results are doubtful; see the notes after them.", "structure": {"cell": {"a": 5.133, "b": 8.882, "c": 9.461}, "sites": [["Ag", "4g", 0, 0.3423, 0], ["Ag", "4h", 0, 0.3165, 0.5], ["Ag", "4i", 0, 0, 0.3538], ["Zn", "4j", 0.5, 0, 0.2451], ["Zn", "8k", 0.25, 0.25, 0.25], ["Sn", "2a", 0, 0, 0]], "relaxed_in": "r²SCAN", "starting_structure": "a calculated one from the Alexandria database"}, "values": {"sites": {"Ag1": {"Vzz_1e21_V_per_m2": -1.9, "asymmetry": 0.46}, "Ag2": {"Vzz_1e21_V_per_m2": -3.72, "asymmetry": 0.09}, "Ag3": {"Vzz_1e21_V_per_m2": 2.76, "asymmetry": 0.46}, "Zn1": {"Vzz_1e21_V_per_m2": -3.77, "asymmetry": 0.16, "Vzz_axis": "along b", "isotope": "67Zn", "quadrupole_coupling_size_MHz": 11.1, "highest_NQR_line_MHz": 3.32}, "Zn2": {"Vzz_1e21_V_per_m2": 4.9, "asymmetry": 0.42, "Vzz_axis": "at 67° to its shortest bond (to Zn)", "isotope": "67Zn", "quadrupole_coupling_size_MHz": 14.4, "highest_NQR_line_MHz": 4.19}, "Sn": {"Vzz_1e21_V_per_m2": 12.7, "asymmetry": 0.27}}}, "ground_state": {"method": "r²SCAN", "program": "dft", "energy_above_hull_meV_per_atom": 43, "magnetic_order": "none"}, "notes_on_the_results": {"notes": ["At Ag1, Ag2, Ag3 and Sn, a coarser mesh of k-points may change the gradient by up to a quarter, or by 0.04 × 10²¹ V/m² where it is small."]}, "run_times": {"this_property": ["r²SCAN single point with electric field gradients, 2 runs (13 atoms): 11 s (500 k-points) and 39 s (1,029 k-points) on 16 vCPUs (Intel Xeon)."]}}